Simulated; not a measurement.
{"formula": "MgVSi2O6", "space_group": "C2/c", "property": "Bader charges", "method": {"name": "r²SCAN+U (U = 1 eV on V), with Bader's analysis of the density", "program": "our DFT code", "known_error": "In our tests on over 100 crystals, our DFT code's and VASP's mean charges of an element differed by 0.01 e in the median, and by about 0.3 e at most, in perchlorates, where our DFT code's match a calculation with all the electrons."}, "notes": ["Sites are numbered by element in the order of the structure's list, and are given only where an element's atoms differ by 0.05 e or more.", "A Bader charge is not an oxidation state: in a salt it's usually smaller, and in an alloy it also counts how the atoms share the space.", "Our own script averages the atoms' charges, and gives any maximum of the density on a bond between two like atoms of a non-metal or metalloid to those atoms.", "The remaining notes are on the crystal's structure and ground state.", "In our tests on oxides, the gap in r²SCAN with a U missed measured ones by 0.5 eV on average, and was about as often too wide as too narrow.", "r²SCAN+U can choose the wrong magnetic order, or give one to a crystal that really has none."], "values": {"mean_charges_e": {"Mg": 1.77, "V": 1.56, "Si": 3.33, "O": -1.66}, "charges_of_unlike_sites_e": {"O1": -1.64, "O2": -1.64, "O3": -1.71}, "mean_basin_volumes_Å3": {"Mg": 5.0, "V": 9.9, "Si": 2.8, "O": 15.1}}, "structure": {"cell": {"a": 10.124, "b": 8.864, "c": 5.326, "beta": 111.87}, "sites": [["Mg", "4e", 0, 0.237, 0.25], ["V", "4e", 0, 0.5902, 0.25], ["Si", "8f", 0.2056, 0.0898, 0.697], ["O", "8f", 0.1184, 0.2431, 0.6509], ["O", "8f", 0.1226, 0.4018, 0.1743], ["O", "8f", 0.1524, 0.0297, 0.3779]], "relaxed_in": "r²SCAN+U (U = 1 eV on V)", "starting_structure": "a calculated one from the Alexandria database"}, "ground_state": {"method": "r²SCAN+U", "program": "our DFT code", "energy_above_hull_meV_per_atom": 21, "magnetic_order": "antiferromagnetic"}, "run_times": {"this_property": ["Our DFT code, r²SCAN+U single point with Bader charges (20 atoms, 175 k-points, spin-polarised): 43 s on 16 vCPUs (AMD EPYC)."]}}